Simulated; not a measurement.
{"fragment": "WOF", "formula": "WOF", "face": "W(110)", "about": "Part of a network of reactions for the thermal atomic layer deposition of W on itself. The slab was cut from the crystal at rev-vdW-DF2's lattice (a = 3.172 Å), and is 6.7 Å thick, with its lowest 50% of atoms held. In rev-vdW-DF2's tests of this slab with Cl, CO and an adatom, a finer k-mesh than the energies' moved an energy of adsorption by up to 0.04 eV (2.1%), a wider cell (where the site was the same) by 0.010 eV (0.5%), and more held layers by 0.02 eV (0.8%), where the percentages are of those energies' mean size.", "method": "Plane-wave PAW DFT. rev-vdW-DF2 made the structures and vibrations, from starts that learned potentials proposed, and r²SCAN+rVV10, optB88-vdW and RPBE are single points on those structures. optB88-vdW is close kin to rev-vdW-DF2, so their agreement shows little, and RPBE has no dispersion, so it binds large fragments too weakly. A star marks what is adsorbed. Each fragment is alone in its cell on a clean face, where a film that grows is crowded and rough. Energies are electronic, with no zero-point energy unless they say so. The slab is W64, with its lowest 32 atoms held, in a cell of 1.14 nm² by 22.5 Å, with a dipole correction. Its k-mesh is 3×3 for structures and 3×3 for energies, which are extrapolated from a Gaussian smearing of 0.2 eV. Each energy had a search for lower electronic states. rev-vdW-DF2's also tested for a magnet, and the other methods have spin only where it found one. Free molecules and solids were relaxed in rev-vdW-DF2 too, in cells and meshes of their own, and each method has one cutoff for them and the slab. Atoms count as bonded within 1.22 times the sum of their covalent radii plus 0.1 Å, and hollows of different stacking aren't told apart. Wavenumbers are with the slab held still, so by the reduced mass the stretch of a bond to one of its atoms is too low, by up to about half where that atom is much the lighter.", "search": "The learned potential PET-MAD relaxed 112 starts, which were made by docking it at random sites. It then tried 64 changes to the lowest. Another learned potential relaxed 144 more starts. DFT relaxed 5 of the proposed structures.", "known_errors": ["Against 9 binding energies of H, O and small molecules on Ru, Rh and Ir, derived from measurements, the mean absolute error was 0.33 eV (29% of the mean size) in rev-vdW-DF2, 0.49 (43%) in r²SCAN+rVV10, 0.33 (29%) in optB88-vdW and 0.29 (25%) in RPBE. In rev-vdW-DF2, all of them were too strong. RPBE's error is mostly that of NH₃ and two alkanes, which it binds too weakly or not at all. In rev-vdW-DF2, 7 differences between them of over 0.2 eV (0.61 on average) were 25% off, and 100% had the right sign. So rev-vdW-DF2 missed our pass mark (0.2 eV and 25%, with differences under 50% off and 85% right in sign). Trends between faces are barely tested. No measured case had a halogen, a precursor or a large ligand, or was on Mo or a compound.", "In all 26 whole reactions that were checked against tabulated enthalpies (of metal halides, carbonyls and RuO₄), all four methods put the way from the gaseous precursor to the film too far uphill, by a mean 1.6 to 1.9 eV a molecule (47% to 57% of the mean size). Their spread doesn't show this error, and how it's shared among the steps is unknown.", "A random 75 early fragments were searched again, about three times as hard and from another seed. In rev-vdW-DF2 that found a state over 0.1 eV lower (3% of a mean formation energy) in 6 of them, by at most 0.8 eV. The larger ones among them had had about 50 to 65 starts on PET-MAD, where later ones have 112."], "first_starts_that_became_something_else_on_PET-MAD": {"WO* + F*": 6, "W* + F* + O*": 2, "WF* + O*": 1}, "adsorption_energy_eV": {"reaction": "WOF(g) → WOF*", "unpaired_electrons_in_the_gas": 3, "rev-vdW-DF2": -6.38, "r²SCAN+rVV10": -6.5, "optB88-vdW": -6.3, "RPBE": -5.33, "range": "1.17 eV, 19% of their mean size (0.20 eV without RPBE)", "signs": "agree"}, "formation_energy_eV": {"reaction": "W(solid) + HF(g) + H2O(g) → WOF* + 1.5 H2(g)", "rev-vdW-DF2": -2.27, "r²SCAN+rVV10": -2.39, "optB88-vdW": -2.51, "RPBE": -1.89, "range": "0.62 eV, 27% of their mean size (0.24 eV without RPBE)", "signs": "agree"}, "desorption": {"about": "Whole, by detailed balance with an ideal gas, assuming that every collision sticks with no barrier, on 15 sites a nm². It may react sooner. The adsorbate's atoms vibrate harmonically on a rigid slab, with imaginary modes and those under 50 cm⁻¹ raised to that, which understates the entropy of what is loosely bound.", "°C": [200, 300, 400], "rev-vdW-DF2_zero_point_change_on_adsorbing_eV": 0.05, "free_energy_of_adsorption_at_10_Pa_eV": {"rev-vdW-DF2": [-4.92, -4.63, -4.34], "r²SCAN+rVV10": [-5.04, -4.74, -4.46], "optB88-vdW": [-4.83, -4.54, -4.25], "RPBE": [-3.87, -3.58, -3.29]}, "log10_rate_constant_per_s": {"rev-vdW-DF2": [-48.6, -37.0, -28.8], "r²SCAN+rVV10": [-49.9, -38.0, -29.7], "optB88-vdW": [-47.7, -36.2, -28.2], "RPBE": [-37.5, -27.8, -21.0], "range": [12.4, 10.2, 8.7], "range_without_RPBE": [2.2, 1.8, 1.5]}}, "in_rev-vdW-DF2": {"bonded": "W to 4 W; O to 1 W", "bonds_to_the_slab_Å": {"W1–W(s)": [2.59, 2.59, 2.85, 3.08], "O3–W(s)": [2.01]}, "own_bonds_Å": {"W1–F2": 1.89, "W1–O3": 1.84}, "bader_charge_e": -0.64, "bader_charges_e": {"W1": 1.04, "F2": -0.66, "O3": -1.02}, "work_function_eV": {"clean": 5.02, "with_it": 5.18}, "d_band_centre_of_the_bonded_atoms_when_clean_eV": 0.0, "largest_move_of_a_slab_atom_Å": 0.21, "wavenumbers_cm-1": "75 82 112 129 174 223 429 623 695", "poses_and_their_eV_above_it_on_the_structures_mesh": [["W to 4 W; O to 1 W", 0.0], ["W to 4 W; O to 2 W", 0.27]], "structure_Å": "W1 0.00 0.00 2.05; F2 -1.15 0.81 3.30; O3 1.50 -1.06 2.18; W(s) -1.03 -1.24 0.02; W(s) -1.91 1.35 0.04; W(s) 1.78 -1.26 0.21; W(s) 0.83 1.39 0.02"}, "run_times": ["a search for a fragment's poses with the learned potential PET-MAD (67 atoms): 271 s on 16 vCPUs (Intel Xeon).", "relaxations with a learned potential, and not DFT (67 atoms): 22 s on one shared H100.", "rev-vdW-DF2 relaxation of a slab, 6 runs (64 to 67 atoms): 78 to 619 s each on 16 vCPUs (AMD EPYC, Intel Xeon).", "rev-vdW-DF2 single point on a slab, with a search for lower electronic states, 3 runs (64 to 67 atoms): 35 to 516 s each on 16 vCPUs (AMD EPYC, Intel Xeon).", "r²SCAN+rVV10 single point on a slab, with a search for lower electronic states, 2 runs (64 to 67 atoms): 196 to 208 s each on 16 vCPUs (AMD EPYC, Intel Xeon).", "optB88-vdW single point on a slab, with a search for lower electronic states, 2 runs (64 to 67 atoms): 75 to 89 s each on 16 vCPUs (AMD EPYC, Intel Xeon).", "RPBE single point on a slab, with a search for lower electronic states, 2 runs (64 to 67 atoms): 35 to 36 s each on 16 vCPUs (AMD EPYC).", "rev-vdW-DF2 force constants of an adsorbate by finite differences in the DFT code (67 atoms): 759 s on 16 vCPUs (Intel Xeon)."]}